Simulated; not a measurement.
{"formula": "La4Ni2GaGe4", "space_group": "C2/m", "property": "electric field gradients and quadrupole couplings", "method": {"name": "r²SCAN", "program": "our DFT code", "known_error": "In our tests on 74 crystals, 83 quadrupole couplings of various elements lay typically 10% from the measured ones, and within 25% four times in five, though small ones can be far off."}, "notes": ["The gradients are for atoms at rest. Vzz is the tensor's principal value of largest size. A coupling is the size of eQVzz/h, for the isotope's tabulated quadrupole moment Q (Stone, IAEA, INDC(NDS)-0833, 2021). A site's number counts its element's sites in the structure's order.", "The gradient at Ni is less sure than the known error says. In our repeats of gradients over 0.3 × 10²¹ V/m² that passed our other checks, our DFT code's and VASP's sizes differed by over a quarter at 17 of 48 sites of Ni and 12 of 44 of Ir, against 4% of all others."], "caution": "Some of these results are doubtful; see the notes after them.", "values": {"sites": {"La1": {"Vzz_1e21_V_per_m2": 10.9, "asymmetry": 0.5, "isotope": "139La", "quadrupole_coupling_size_MHz": 54.1, "highest_NQR_line_MHz": 11.3}, "La2": {"Vzz_1e21_V_per_m2": 12.1, "asymmetry": 0.09, "isotope": "139La", "quadrupole_coupling_size_MHz": 60.1, "highest_NQR_line_MHz": 12.9}, "Ni": {"Vzz_1e21_V_per_m2": 1.5, "asymmetry": 0.97, "isotope": "61Ni", "quadrupole_coupling_size_MHz": 5.88, "highest_NQR_line_MHz": 3.37}, "Ga": {"Vzz_1e21_V_per_m2": -7.81, "asymmetry": 0.35, "Vzz_axis": "along b", "isotope": "69Ga", "quadrupole_coupling_size_MHz": 32.3, "highest_NQR_line_MHz": 16.5}, "Ge1": {"Vzz_1e21_V_per_m2": -9.29, "asymmetry": 0.76, "isotope": "73Ge", "quadrupole_coupling_size_MHz": 44.0, "highest_NQR_line_MHz": 6.98}, "Ge2": {"Vzz_1e21_V_per_m2": 8.88, "asymmetry": 0.08, "isotope": "73Ge", "quadrupole_coupling_size_MHz": 42.1, "highest_NQR_line_MHz": 7.01}}}, "structure": {"cell": {"a": 16.245, "b": 4.347, "c": 7.207, "beta": 106.1}, "sites": [["La", "4i", 0.3501, 0, 0.0546], ["La", "4i", 0.4086, 0, 0.6292], ["Ni", "4i", 0.2088, 0, 0.6529], ["Ga", "2a", 0, 0, 0], ["Ge", "4i", 0.0616, 0, 0.6565], ["Ge", "4i", 0.2227, 0, 0.3106]], "relaxed_in": "r²SCAN", "starting_structure": "a guess, made by putting other elements into a structure that a learned potential had relaxed, and scaling its cell"}, "ground_state": {"method": "r²SCAN", "program": "our DFT code", "energy_above_hull_meV_per_atom": 64, "magnetic_order": "none"}, "notes_on_the_results": {"notes": ["By Löwdin's projections, Ga's p orbital along the axis of Vzz holds 0.83 electrons, and the two across it 0.62 each on average. These counts move charge from anions to cations, so they compare only between sites with like neighbours, and to about 0.03 electron. In our tests such counts followed large changes of a gradient, but not always those of about 10%.", "At La1, La2, Ni, Ge1 and Ge2, a coarser mesh of k-points may change the gradient by up to a quarter, or by 0.04 × 10²¹ V/m² where it is small.", "Where the asymmetry is near 1, Vzz's sign and axis say little."]}, "run_times": {"this_property": ["Our DFT code, r²SCAN single point with electric field gradients, 2 runs (11 atoms): 24 s (432 k-points) and 27 s (864 k-points) on 16 vCPUs (AMD EPYC).", "Our DFT code, r²SCAN single point (11 atoms, 432 k-points): 33 s on 16 vCPUs (AMD EPYC).", "Together these used 22 vCPU-minutes."]}}